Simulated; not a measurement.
{"formula": "CaMgVO4F", "space_group": "C2/c", "property": "infrared spectrum", "method": {"name": "r²SCAN, from the harmonic vibrations at Γ and the Born charges", "program": "dft", "known_error": "In our tests of r²SCAN on 200 measured infrared and Raman lines of 41 crystals, half of the frequencies were within 1.6% and nine in ten within 7%, soft ones worst, but no intensity was compared with a measurement."}, "notes": ["By symmetry, the optical modes are 9Ag + 12Bg, seen in Raman spectra alone; and 11Au + 13Bu, seen in infrared spectra alone.", "Only a few kinds of bond are examined in naming a mode's motion, so it may also stretch others.", "The lines are at their harmonic, transverse frequencies. Stability away from Γ wasn't calculated. Intensities are areas, averaged over directions and for a mole of the formula as it's written. A relative one has the largest as 100, and is null where symmetry forbids the line. Brackets give the direction of the field that is absorbed. Only the main shares of the kinetic energy are given.", "The remaining notes are on the crystal's structure and ground state.", "In our tests on thirteen oxides of pentavalent V, the gap in r²SCAN was from 13% narrower than the measured one to 30% wider, and more often wider."], "values": {"infrared_active_lines": 24, "strongest_line_cm-1": 803, "its_intensity_km_per_mol": 982, "total_intensity_km_per_mol": 4918, "highest_polar_longitudinal_frequency_cm-1": 941, "lines": [{"frequency_cm-1": 51, "symmetry": "Bg", "relative_intensity": null, "raman_active": true, "kinetic_energy": "Ca 61%, O 30%"}, {"frequency_cm-1": 92, "symmetry": "Bu (⊥ b)", "relative_intensity": 19, "raman_active": false, "kinetic_energy": "Ca 76%"}, {"frequency_cm-1": 121, "symmetry": "Ag", "relative_intensity": null, "raman_active": true, "kinetic_energy": "O 47%, V 29%, Ca 20%", "motion": "shifts VO₄ groups"}, {"frequency_cm-1": 123, "symmetry": "Bg", "relative_intensity": null, "raman_active": true, "kinetic_energy": "Ca 34%, F 23%, O 22%"}, {"frequency_cm-1": 136, "symmetry": "Au (∥ b)", "relative_intensity": 0, "raman_active": false, "kinetic_energy": "O 72%", "motion": "turns VO₄ groups"}, {"frequency_cm-1": 141, "symmetry": "Bg", "relative_intensity": null, "raman_active": true, "kinetic_energy": "O 57%, Ca 19%, V 17%"}, {"frequency_cm-1": 145, "symmetry": "Bu (⊥ b)", "relative_intensity": 3, "raman_active": false, "kinetic_energy": "O 72%", "motion": "turns VO₄ groups"}, {"frequency_cm-1": 189, "symmetry": "Bu (⊥ b)", "relative_intensity": 11, "raman_active": false, "kinetic_energy": "F 51%, Ca 29%"}, {"frequency_cm-1": 190, "symmetry": "Bg", "relative_intensity": null, "raman_active": true, "kinetic_energy": "O 45%, Ca 40%"}, {"frequency_cm-1": 218, "symmetry": "Bu (⊥ b)", "relative_intensity": 4, "raman_active": false, "kinetic_energy": "O 38%, F 38%"}, {"frequency_cm-1": 227, "symmetry": "Bg", "relative_intensity": null, "raman_active": true, "kinetic_energy": "F 62%, V 20%, O 16%"}, {"frequency_cm-1": 227, "symmetry": "Ag", "relative_intensity": null, "raman_active": true, "kinetic_energy": "O 36%, Ca 32%, V 19%"}, {"frequency_cm-1": 231, "symmetry": "Bu (⊥ b)", "relative_intensity": 12, "raman_active": false, "kinetic_energy": "Ca 30%, O 25%, V 16%"}, {"frequency_cm-1": 234, "symmetry": "Bg", "relative_intensity": null, "raman_active": true, "kinetic_energy": "Ca 40%, V 36%, O 25%"}, {"frequency_cm-1": 243, "symmetry": "Au (∥ b)", "relative_intensity": 14, "raman_active": false, "kinetic_energy": "Ca 39%, O 36%"}, {"frequency_cm-1": 251, "symmetry": "Ag", "relative_intensity": null, "raman_active": true, "kinetic_energy": "O 68%, Ca 26%", "motion": "turns VO₄ groups"}, {"frequency_cm-1": 251, "symmetry": "Bg", "relative_intensity": null, "raman_active": true, "kinetic_energy": "O 98%", "motion": "turns VO₄ groups"}, {"frequency_cm-1": 256, "symmetry": "Bu (⊥ b)", "relative_intensity": 2, "raman_active": false, "kinetic_energy": "O 55%, Mg 22%"}, {"frequency_cm-1": 283, "symmetry": "Bu (⊥ b)", "relative_intensity": 11, "raman_active": false, "kinetic_energy": "Mg 74%"}, {"frequency_cm-1": 297, "symmetry": "Au (∥ b)", "relative_intensity": 28, "raman_active": false, "kinetic_energy": "Mg 72%, O 25%"}, {"frequency_cm-1": 311, "symmetry": "Au (∥ b)", "relative_intensity": 2, "raman_active": false, "kinetic_energy": "Mg 66%, O 25%"}, {"frequency_cm-1": 331, "symmetry": "Ag", "relative_intensity": null, "raman_active": true, "kinetic_energy": "O 51%, F 34%"}, {"frequency_cm-1": 332, "symmetry": "Au (∥ b)", "relative_intensity": 27, "raman_active": false, "kinetic_energy": "F 42%, Ca 24%, O 21%"}, {"frequency_cm-1": 341, "symmetry": "Bu (⊥ b)", "relative_intensity": 34, "raman_active": false, "kinetic_energy": "Mg 70%, O 24%"}, {"frequency_cm-1": 364, "symmetry": "Ag", "relative_intensity": null, "raman_active": true, "kinetic_energy": "O 75%, F 21%", "motion": "bends VO₄ groups"}, {"frequency_cm-1": 377, "symmetry": "Bu (⊥ b)", "relative_intensity": 18, "raman_active": false, "kinetic_energy": "O 80%", "motion": "bends VO₄ groups"}, {"frequency_cm-1": 378, "symmetry": "Au (∥ b)", "relative_intensity": 12, "raman_active": false, "kinetic_energy": "O 68%, F 18%", "motion": "bends VO₄ groups"}, {"frequency_cm-1": 382, "symmetry": "Ag", "relative_intensity": null, "raman_active": true, "kinetic_energy": "O 83%, F 15%", "motion": "bends VO₄ groups"}, {"frequency_cm-1": 390, "symmetry": "Bg", "relative_intensity": null, "raman_active": true, "kinetic_energy": "O 80%", "motion": "bends VO₄ groups"}, {"frequency_cm-1": 402, "symmetry": "Au (∥ b)", "relative_intensity": 2, "raman_active": false, "kinetic_energy": "O 79%, Mg 19%", "motion": "bends VO₄ groups"}, {"frequency_cm-1": 418, "symmetry": "Bu (⊥ b)", "relative_intensity": 1, "raman_active": false, "kinetic_energy": "O 69%, V 20%", "motion": "bends VO₄ groups"}, {"frequency_cm-1": 425, "symmetry": "Bg", "relative_intensity": null, "raman_active": true, "kinetic_energy": "O 73%", "motion": "bends VO₄ groups"}, {"frequency_cm-1": 432, "symmetry": "Au (∥ b)", "relative_intensity": 0, "raman_active": false, "kinetic_energy": "O 68%, Mg 16%", "motion": "bends VO₄ groups"}, {"frequency_cm-1": 457, "symmetry": "Ag", "relative_intensity": null, "raman_active": true, "kinetic_energy": "O 75%", "motion": "bends VO₄ groups"}, {"frequency_cm-1": 488, "symmetry": "Bg", "relative_intensity": null, "raman_active": true, "kinetic_energy": "F 74%, O 19%", "motion": "stretches Mg–F"}, {"frequency_cm-1": 509, "symmetry": "Au (∥ b)", "relative_intensity": 6, "raman_active": false, "kinetic_energy": "Mg 78%", "motion": "stretches Mg–F"}, {"frequency_cm-1": 581, "symmetry": "Bu (⊥ b)", "relative_intensity": 23, "raman_active": false, "kinetic_energy": "F 59%, Mg 40%", "motion": "stretches Mg–F"}, {"frequency_cm-1": 803, "symmetry": "Bu (⊥ b)", "relative_intensity": 100, "raman_active": false, "kinetic_energy": "O 64%, V 35%", "motion": "stretches V–O antisymmetrically"}, {"frequency_cm-1": 812, "symmetry": "Au (∥ b)", "relative_intensity": 79, "raman_active": false, "kinetic_energy": "O 71%, V 28%", "motion": "stretches V–O antisymmetrically"}, {"frequency_cm-1": 815, "symmetry": "Ag", "relative_intensity": null, "raman_active": true, "kinetic_energy": "O 68%, V 31%", "motion": "stretches V–O antisymmetrically"}, {"frequency_cm-1": 816, "symmetry": "Bg", "relative_intensity": null, "raman_active": true, "kinetic_energy": "O 66%, V 33%", "motion": "stretches V–O antisymmetrically"}, {"frequency_cm-1": 852, "symmetry": "Bu (⊥ b)", "relative_intensity": 75, "raman_active": false, "kinetic_energy": "O 71%, V 28%", "motion": "stretches V–O antisymmetrically"}, {"frequency_cm-1": 882, "symmetry": "Ag", "relative_intensity": null, "raman_active": true, "kinetic_energy": "O 97%", "motion": "stretches V–O symmetrically"}, {"frequency_cm-1": 892, "symmetry": "Au (∥ b)", "relative_intensity": 17, "raman_active": false, "kinetic_energy": "O 93%", "motion": "stretches V–O"}, {"frequency_cm-1": 895, "symmetry": "Bg", "relative_intensity": null, "raman_active": true, "kinetic_energy": "O 68%, V 30%", "motion": "stretches V–O antisymmetrically"}]}, "structure": {"cell": {"a": 6.757, "b": 8.973, "c": 7.105, "beta": 113.65}, "sites": [["Ca", "4e", 0, 0.331, 0.25], ["Mg", "4a", 0, 0, 0], ["V", "4e", 0, 0.6793, 0.25], ["O", "8f", 0.115, 0.2136, 0.6196], ["O", "8f", 0.1809, 0.4389, 0.9194], ["F", "4e", 0, 0.0807, 0.25]], "relaxed_in": "r²SCAN", "starting_structure": "a calculated one from the Open Quantum Materials Database"}, "ground_state": {"method": "r²SCAN", "program": "dft", "energy_above_hull_meV_per_atom": 0, "magnetic_order": "none"}, "notes_on_the_results": {"notes": ["The Born charges, as means over directions and each element's atoms, are 2.52 for Ca, 2.37 for Mg, 3.33 for V, −1.73 for O and −1.28 for F. A line's dipole needn't follow from the mean Born charges, since their principal values run from 1.74 to 2.94 for Mg and from −3.21 to −0.89 for O."]}, "run_times": {"this_property": ["r²SCAN DFPT Γ-point phonons, permittivity and Born charges with their ground state (16 atoms, 48 k-points, further k-points of its own for the field's response): 47 s on 16 vCPUs (Intel Xeon)."]}}